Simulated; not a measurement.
{"formula": "ScB2C2", "space_group": "Pbam", "property": "orbital make-up of the electronic states", "method": {"name": "r²SCAN, with Löwdin's projections of the states", "program": "our DFT code", "known_error": "In our tests on 61 crystals, our DFT code and VASP agreed within 0.05 eV on a centre and 1 point on a share nine times in ten, but another choice of orbitals often changes a share by 10 to 60% of itself, and typically moves a centre by 0.1 eV, or by 0.3 for an early metal's d and 0.7 for a metal's p."}, "notes": ["Our DFT code projects the states on free atoms' orbitals, made orthogonal by Löwdin's method, and our own script averages over energy, so counts and shares are approximate.", "A shell's centre is the mean energy of the middle 80% of its filled states, over all its element's atoms, and its marks are the means around their 10% and 90% points. Its count includes its share of the bonds, so a formally empty shell has one too.", "Energies are from the Fermi level, and states are counted down to −17 eV. A shell may have gaps between its marks, so its centre is a mean and needn't be a level. Weight in a distant band can pull a mark far out, and the centre too.", "Densities of states are of both spins, and are converged to about 5%, except beside narrow peaks and in dips. Those at the Fermi level are averaged over about 0.1 eV, so beside a steep edge they take in its tail.", "The rest of the states lies in shells that aren't named, such as most elements' outer s, or in no orbital, as between the atoms. Most metals' empty p shells aren't projected on, so their neighbours' counts and shares take in part of that weight.", "The d shell of Sc is wide enough to take in part of the neighbours' states, so its weight in the filled states and at the Fermi level can be too high."], "structure": {"cell": {"a": 5.267, "b": 10.172, "c": 3.444}, "sites": [["Sc", "4g", 0.1385, 0.1483, 0], ["B", "4h", 0.013, 0.6888, 0.5], ["B", "4h", 0.1439, 0.9646, 0.5], ["C", "4h", 0.1073, 0.5447, 0.5], ["C", "4h", 0.2026, 0.8092, 0.5]], "relaxed_in": "r²SCAN", "starting_structure": "a calculated one from the Materials Project"}, "values": {"filled_shells": {"Sc 3d": {"electrons_per_atom": 1.7, "centre_eV": -3.55, "lower_mark_eV": -10.5, "upper_mark_eV": -0.4}, "B 2p": {"electrons_per_atom": 2.4, "centre_eV": -5.72, "lower_mark_eV": null, "upper_mark_eV": -1.9}, "C 2p": {"electrons_per_atom": 3.3, "centre_eV": -5.27, "lower_mark_eV": -10.3, "upper_mark_eV": -2.2}}, "states_at_the_fermi_level_per_eV_per_atom": 0.18, "mean_states_per_eV_per_atom_in_ranges_from_the_fermi_level": {"−1.5 to 0 eV": 0.15, "−0.3 to 0 eV": 0.17, "0 to 0.3 eV": 0.2, "0 to 1.5 eV": 0.19}, "shares_at_the_fermi_level_percent": {"Sc 3d": 57, "C 2p": 20, "B 2p": 19, "the rest": 5}, "states_at_the_fermi_level_per_eV_per_atom_of_its_element": {"Sc 3d": 0.52, "B 2p": 0.085, "C 2p": 0.089}}, "ground_state": {"method": "r²SCAN", "program": "our DFT code", "energy_above_hull_meV_per_atom": 4, "magnetic_order": "none"}, "notes_on_the_results": {"notes": ["Part of B 2p lies far down, among the s bands, which pull its lower mark down to −13.2 eV, so that isn't given as a value.", "Within 1.5 eV of the Fermi level the density of states, per eV and atom and averaged over about 0.1 eV, is highest (0.23) at +1.45 eV. Within 1.5 eV of the Fermi level it is lowest (0.12) at −0.55 eV."]}, "run_times": {"this_property": ["Our DFT code, r²SCAN single point with density of states (20 atoms, 280 k-points, 1,729-point k-mesh for the density of states): 31 s on 16 vCPUs (Intel Xeon)."]}}